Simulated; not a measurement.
{"formula": "CsSrMnBr5", "space_group": "C2/c", "property": "effective masses", "method": {"name": "r²SCAN+U+rVV10 without spin–orbit coupling or phonons, as the bare bands' conductivity masses, averaged over each edge's carriers at 300 K", "program": "The DFT code and BoltzTraP2 26.3.1", "known_error": "We have no test on magnets, whose masses depend strongly on the functional and the U."}, "notes": ["A carrier's mass is the harmonic mean over directions.", "The distance to the next band is the least at one k-point, among the states within 0.1 eV of the edge.", "A density-of-states mass is that of one band with both spins which would hold as many carriers.", "The moments are held in their order, which a real crystal may have lost at 300 K. Another order, even of nearly the same energy, can halve or double a heavy mass.", "These masses can depend strongly on the U, and with the same U two codes differed by a quarter in one of our tests. Real carriers in such a crystal may hop as small polarons, which are left out.", "The remaining notes are on the crystal's structure and ground state.", "In our tests on five chlorides and bromides, the gap in r²SCAN with a U was up to 1.5 eV too narrow.", "r²SCAN+U+rVV10 can choose the wrong magnetic order, or give one to a crystal that really has none."], "caution": "The crystal's structure or ground state is in some doubt; see the notes after the results.", "structure": {"cell": {"a": 9.701, "b": 13.291, "c": 10.471, "beta": 112.64}, "sites": [["Cs", "4e", 0, 0.3547, 0.25], ["Sr", "4a", 0, 0, 0], ["Mn", "4e", 0, 0.6856, 0.25], ["Br", "4e", 0, 0.0948, 0.25], ["Br", "8f", 0.1171, 0.2098, 0.6187], ["Br", "8f", 0.179, 0.4226, 0.9426]], "relaxed_in": "r²SCAN+U+rVV10 (U = 1.7 eV on Mn)", "starting_structure": "a calculated one from the Alexandria database"}, "values": {"electron_mass_mₑ": 0.39, "electron_masses_by_direction_mₑ": {"along b": 0.37, "at 18° from the normal to the bc plane": 0.38, "at 18° from c": 0.43}, "electron_density_of_states_mass_mₑ": 0.24, "effective_density_of_conduction_states_at_300_K_per_cm3": 3e+18, "conduction_bottom_at": "Γ", "distance_to_the_next_conduction_band_of_its_spin_eV": 1.16, "distance_to_the_conduction_bottom_of_the_other_spin_eV": 0.32, "hole_mass_mₑ": 2.3, "hole_masses_by_direction_mₑ": {"at 4° from the normal to the bc plane": 1.3, "at 4° from c": 3.5, "along b": 3.8}, "hole_density_of_states_mass_mₑ": 1.4, "effective_density_of_valence_states_at_300_K_per_cm3": 4.1e+19, "valence_top_at": "Γ", "distance_to_the_next_valence_band_of_its_spin_eV": 0.03, "distance_to_the_valence_top_of_the_other_spin_eV": 0.43}, "ground_state": {"method": "r²SCAN+U+rVV10", "program": "dft", "energy_above_hull_meV_per_atom": 91, "magnetic_order": "ferromagnetic", "kind_of_order_is_decided_in_this_method": false}, "notes_on_the_results": {"notes": ["The remaining notes are on the crystal's structure and ground state.", "The magnetic order is undecided, since the lowest states are too close to rank with confidence.", "The gap depends on the order: in r²SCAN+U+rVV10 and on the same k-points, another state, with opposed spins and no net moment, has a gap that is 0.30 eV wider."]}, "run_times": {"this_property": ["r²SCAN+U+rVV10 single point with band energies, 6 runs (16 atoms, 84 k-points, spin-polarised): from 18 s (bands at 5 k-points) to 4.8 min (bands at 320 k-points) on 16 vCPUs, summing to 11 min.", "BoltzTraP2, band interpolation and Boltzmann transport (16 atoms, 16 bands, 376 irreducible k-points): 16 s on 4 vCPUs (Intel Xeon).", "Together these used 3.0 vCPU-hours."]}}